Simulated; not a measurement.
{"formula": "Zr5Ru4Rh", "space_group": "P4/mmm", "property": "Mössbauer parameters", "of": {"nucleus": "99Ru"}, "method": {"name": "r²SCAN", "program": "dft", "known_error": "In our tests its isomer shifts missed 11 measured ones by 0.06 mm/s on average, of a range of 1.9."}, "notes": ["The parameters are for atoms at rest. Velocities are for the γ ray of 89.4 keV. The coupling is eQVzz, for the excited level's tabulated quadrupole moment Q of +231 mb (Stone, IAEA, INDC(NDS)-0833, 2021). A site's number counts its element's sites in the structure's order.", "The isomer shift is against Ru metal, from the density at the nucleus by a straight line that is fitted to the measured shifts of 11 sites. Four of those are complex ions, which we calculated in salts of our own choice. We haven't compared this nucleus's calculated couplings with measured ones."], "structure": {"cell": {"a": 3.269, "c": 16.249}, "sites": [["Zr", "1a", 0, 0, 0], ["Zr", "2g", 0, 0, 0.1999], ["Zr", "2g", 0, 0, 0.3994], ["Ru", "2h", 0.5, 0.5, 0.1002], ["Ru", "2h", 0.5, 0.5, 0.3008], ["Rh", "1d", 0.5, 0.5, 0.5]], "relaxed_in": "r²SCAN", "starting_structure": "a calculated one from the Alexandria database"}, "values": {"sites": {"Ru1": {"isomer_shift_mm_per_s": -0.05, "quadrupole_coupling_mm_per_s": -0.02, "Vzz_1e21_V_per_m2": -0.23, "asymmetry": 0, "Vzz_axis": "along c"}, "Ru2": {"isomer_shift_mm_per_s": -0.05, "quadrupole_coupling_mm_per_s": 0.03, "Vzz_1e21_V_per_m2": 0.34, "asymmetry": 0, "Vzz_axis": "along c"}}, "mean_isomer_shift_mm_per_s": -0.05}, "ground_state": {"method": "r²SCAN", "program": "dft", "energy_above_hull_meV_per_atom": 16, "magnetic_order": "none"}, "notes_on_the_results": {"notes": ["By Löwdin's projections, Ru1's d orbitals hold 7.43 electrons, and dxy + dx²−y² − (dxz + dyz)/2 − dz² is −0.01, with z along the axis of Vzz; Ru2's d orbitals hold 7.43 electrons, and dxy + dx²−y² − (dxz + dyz)/2 − dz² is 0.00, with z along the axis of Vzz. These counts move charge from anions to cations, so they compare only between sites with like neighbours, and to about 0.03 electron. A positive imbalance makes Vzz more positive, but uneven p orbitals, which aren't counted, often outweigh it."]}, "run_times": {"this_property": ["r²SCAN single point with electric field gradients, 2 runs (10 atoms): 11 s (1,176 k-points) and 17 s (2,352 k-points) on 16 vCPUs (AMD EPYC).", "r²SCAN single point (10 atoms, 484 k-points): 21 s on 4 vCPUs (AMD EPYC).", "Together these used 8.9 vCPU-minutes."]}}